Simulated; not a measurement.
{"formula": "Y2TaRu5B2", "space_group": "P4/mbm", "property": "optical response and colour of a metal", "method": {"name": "r²SCAN", "program": "dft", "known_error": "In our tests on 21 metals, its reflectance near 633 nm missed the measured one by 4 percentage points in the median, but by 19 to 28 in copper, TiN and AuAl₂, and in an earlier test by 38 in VN."}, "notes": ["The spectrum is that of independent particles, without local fields or spin–orbit coupling. The free electrons' damping isn't calculated, but taken as 0.1 eV. The transitions between bands are smeared by 0.1 eV, and their lifetimes, which would smooth peaks and dips, are left out.", "A reflectance is a flat surface's at normal incidence, and the colour is that of its mirror reflection in daylight. They and ε are means over polarisations. The film is free-standing and has that mean ε, and the sunlight is AM1.5G. The sphere is far smaller than the wavelength, and a value for a range is a mean over photon energy. The dip is the lowest clear local minimum from 390 to 750 nm, and its place is only rough.", "The lowest plasmon is taken as the first energy at which ε₁ rises through zero with an ε₂ under 2, or under 5 if that zero is sharp. The strongest peak of energy loss can lie far higher. Over 8 eV ε₁ often grazes zero, so the plasmon can be many eV wide, and another zero could have counted. Its energy hasn't been tested against measurement."], "values": {"unscreened_plasma_energy_of_free_electrons_eV": 3.76, "least_unscreened_plasma_energy_over_polarisations_eV": 3.12, "polarisation_of_plasmon_and_onset": "along c", "lowest_plasmon_eV": 13.45, "interband_onset_eV": null, "reflectance_percent": {"450 nm": 52, "550 nm": 49, "633 nm": 44, "650 nm": 43}, "permittivity_at_633_nm": {"ε1": 12, "ε2": 16}, "dip_in_reflectance": {"wavelength_nm": 690, "reflectance_percent": 42}, "interband_ε2": {"0.5 eV": 74, "0.75 eV": 46, "1 eV": 27, "1.25 eV": 16, "1.5 eV": 15, "2 eV": 16, "3 eV": 23, "5 eV": 12}, "colour_CIELAB": {"L*": 75, "a*": -3, "b*": -3, "C*": 4}, "sunlight_absorbed_by_an_opaque_piece_percent": 46, "daylight_through_a_10_nm_film_percent": 22, "width_of_hyperbolic_range_eV": 0.0, "absorption_of_a_small_sphere_in_water_um2_per_um3": {"400 to 700 nm": 8.9, "700 to 1350 nm": 7.0}, "mean_interband_ε2_from_800_to_2500_nm": 33}, "structure": {"cell": {"a": 9.628, "c": 3.111}, "sites": [["Y", "4g", 0.175, 0.675, 0], ["Ta", "2a", 0, 0, 0], ["Ru", "2c", 0, 0.5, 0.5], ["Ru", "8j", 0.0708, 0.2178, 0.5], ["B", "4g", 0.3796, 0.8796, 0]], "relaxed_in": "r²SCAN", "starting_structure": "a calculated one from the Alexandria database"}, "ground_state": {"method": "r²SCAN", "program": "dft", "energy_above_hull_meV_per_atom": 0, "magnetic_order": "none"}, "notes_on_the_results": {"notes": ["The free electrons' plasma energy is 3.76 eV (3.1 across c and 4.8 along c). The plasmon is given for light polarised along c, where the crystal conducts best. That polarisation's ε₁ first rises through zero at 1.13 eV, but with an ε₂ of 12 that is too damped to count as a plasmon. The lowest zero that is sharp, or has little loss, is the plasmon at 13.45 eV.", "Up to 8 eV, the mean ε₂ of the transitions between bands has a local peak of 23 at 3.0 eV. For light polarised along c, the ε₂ of the transitions between bands is already over 1 at 0.3 eV, the lowest energy that is looked at, so no onset is given. A clear window, in which it stays under 1 just above the plasmon, is looked for only where the plasmon lies under 5 eV.", "At 633 nm, by axis, ε is 11 + 11i across c and 14 + 26i along c. Depending on the polarisation, it reflects 40% across c and 53% along c, a contrast of 13 points.", "Between 0.5 and 5 eV, a small sphere of it in water absorbs with its most prominent peak at 1.60 eV, where its cross-section for each volume is 9.0 μm² per μm³ and ε is 1.8 + 13i for the polarisation that absorbs most. By 5 eV that cross-section has risen further, to 44. The sphere's plasmon needs ε₁ near −3.5 and a small ε₂.", "From 1.13 eV to 1.52 eV, ε₁ is negative for one polarisation and positive for another, and that is the widest of several such stretches. But to count as hyperbolic it has to be larger in size than ε₂ in both, and no such range is 0.05 eV wide. Within that stretch it comes nearest at 1.24 eV, where ε is −8.9 + 20i across c and 5.4 + 11i along c."]}, "run_times": {"this_property": ["r²SCAN single point with independent-particle optics (20 atoms, 224 k-points, 112-point k-mesh for the optics, 292 bands, k·p interpolation between the k-points): 4.8 min on 4 vCPUs (AMD EPYC)."]}}